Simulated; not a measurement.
{"formula": "YSc3Hf", "space_group": "P-1", "property": "electric field gradients and quadrupole couplings", "method": {"name": "r²SCAN", "program": "dft", "known_error": "In our tests on 74 crystals, none a known magnet or with a U, 83 quadrupole couplings lay typically 10% from the measured ones, but small ones can be far off, and in four salts with nearly degenerate d orbitals Fe's Mössbauer splittings were mostly 1.6 to 3 times too large."}, "notes": ["The gradients are for atoms at rest. Vzz is the tensor's principal value of largest size. A coupling is the size of eQVzz/h, for the isotope's tabulated quadrupole moment Q (Stone, IAEA, INDC(NDS)-0833, 2021). A site's number counts its element's sites in the structure's order.", "Spin–orbit coupling is left out, which can move the gradients at and beside Hf. In our tests it moved some heavy elements' by next to nothing, and Bi's in Bi₂Se₃ by over half.", "The gradients are those of the magnetic state, whose order, uneven filling of the orbitals or slight distortion can give a site a gradient or an asymmetry that the structure's symmetry forbids. Where it makes a site's atoms differ, the largest is given. An NQR line leaves out the hyperfine field of that order, which would split it.", "The remaining notes are on the crystal's structure and ground state.", "r²SCAN can give a metal moments that are too large, or that the real one lacks, and can choose the wrong order."], "caution": "Some of these results are doubtful; see the notes after them.", "structure": {"cell": {"a": 5.853, "b": 6.274, "c": 7.755, "alpha": 102.87, "beta": 111.67, "gamma": 90.21}, "sites": [["Y", "2i", 0.095, 0.2465, 0.0073], ["Sc", "2i", 0.1208, 0.149, 0.4141], ["Sc", "2i", 0.2952, 0.6712, 0.4078], ["Sc", "2i", 0.3203, 0.56, 0.7969], ["Hf", "2i", 0.4776, 0.0506, 0.8051]], "relaxed_in": "r²SCAN", "starting_structure": "a calculated one from the Alexandria database"}, "values": {"sites": {"Y": {"Vzz_1e21_V_per_m2": -5.71, "asymmetry": 0.92}, "Sc1": {"Vzz_1e21_V_per_m2": -1.94, "asymmetry": 0.96, "Vzz_axis": "at 55° to its shortest bond (to Sc)", "isotope": "45Sc", "quadrupole_coupling_size_MHz": 10.3, "highest_NQR_line_MHz": 1.99}, "Sc2": {"Vzz_1e21_V_per_m2": -1.34, "asymmetry": 0.98, "isotope": "45Sc", "quadrupole_coupling_size_MHz": 7.13, "highest_NQR_line_MHz": 1.37}, "Sc3": {"Vzz_1e21_V_per_m2": -1.88, "asymmetry": 0.62, "Vzz_axis": "at 26° to its shortest bond (to Hf)", "isotope": "45Sc", "quadrupole_coupling_size_MHz": 10.0, "highest_NQR_line_MHz": 2.06}, "Hf": {"Vzz_1e21_V_per_m2": 7.81, "asymmetry": 0.73, "isotope": "177Hf", "quadrupole_coupling_size_MHz": 636, "highest_NQR_line_MHz": 129}}}, "ground_state": {"method": "r²SCAN", "program": "dft", "energy_above_hull_meV_per_atom": 72, "magnetic_order": "antiferromagnetic", "kind_of_order_is_decided_in_this_method": false}, "notes_on_the_results": {"notes": ["At Y and Hf, a coarser mesh of k-points may change the gradient by up to a quarter, or by 0.04 × 10²¹ V/m² where it is small.", "Where the asymmetry is near 1, Vzz's sign and axis say little.", "The remaining notes are on the crystal's structure and ground state.", "The magnetic order is undecided, since the lowest states are too close to rank with confidence."]}, "run_times": {"this_property": ["r²SCAN single point with electric field gradients, 2 runs (20 atoms, spin-polarised): 5.2 min (192 k-points) and 42 min (396 k-points) on 16 vCPUs (AMD EPYC)."]}}